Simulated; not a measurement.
{"formula": "Ag3PS4", "space_group": "Pmn2_1", "property": "point defect", "of": {"defect": "O on S's site", "site": ["S", "2a", 0, 0.8084, 0.157]}, "method": {"name": "HSE06 supercell at one k-point, with the atoms held where r²SCAN left them after a search in PBEsol, and corrected for its size", "program": "VASP 6.6.1, with our DFT code for the band gap and the permittivities, and pydefect 0.10.1 for the correction", "known_error": "This sort of defect wasn't checked systematically, but donors' levels deeper than 0.1 eV were 0.3 eV from measured ones on average, and anion vacancies' 0.5 eV."}, "notes": ["An electron that might trap itself beside it wasn't sought. Only the nearest neighbours are listed, so longer bonds may be left out.", "The remaining notes are on the crystal's structure and ground state.", "r²SCAN puts Cu's and Ag's filled d levels too high, so such a compound's gap is typically 0.6 to 1.1 eV too narrow, and can close."], "caution": "Some of these results are doubtful; see the notes after them.", "structure": {"cell": {"a": 7.64, "b": 6.902, "c": 6.518}, "sites": [["Ag", "2a", 0, 0.1469, 0], ["Ag", "4b", 0.2245, 0.3006, 0.4476], ["P", "2a", 0, 0.806, 0.4711], ["S", "2a", 0, 0.0776, 0.6022], ["S", "2a", 0, 0.8084, 0.157], ["S", "4b", 0.2202, 0.6577, 0.5694]], "relaxed_in": "r²SCAN", "starting_structure": "a measured one from the Crystallography Open Database"}, "values": {"host_band_gap_eV": 2.24, "stable_charges": [0, -2], "transition_levels": [{"charges": "0/-2", "above_valence_band_eV": 1.99, "below_conduction_band_eV": 0.25}]}, "ground_state": {"method": "r²SCAN", "program": "our DFT code", "energy_above_hull_meV_per_atom": 0, "magnetic_order": "none"}, "notes_on_the_results": {"notes": ["Charges from +2 to −2 were calculated, in a supercell of 48 atoms whose images lie 9.5 Å apart. There, at one mean-value k-point, away from Γ, VASP relaxed 19 defect structures with PBEsol, and then, with r²SCAN, the best at each charge that the defect held. A relaxation stops, often at its first step in the second functional, once it is predicted to gain under 4 meV more in the first or 8 meV in the second, and that gain is counted. One that runs out of steps may have up to 50 meV left. The size correction (after Kumagai and Oba) uses a static permittivity of 8.8 to 9.7 by axis. Of three sites it is on the one that is lowest at a charge of 0, by 0.04 and 0.04 eV in PBEsol. Its other charges were started only there, and on another site its levels may differ.", "VASP then ran HSE06 on three of the defect's structures and on the perfect cell, with the atoms held. Those are the states that were stable in r²SCAN or might become so, and the hybrid hasn't tested any other charge. The valence-band top is the perfect cell's highest level, moved by r²SCAN's step from its k-point to the true top, and the gap of 2.2 eV is HSE06's by our DFT code.", "As the Fermi level rises through the gap, the defect's charge goes from 0 to −2. (0/−2) lies 1.99 eV above the valence-band top and 0.25 eV below the conduction-band bottom. It takes more than one electron at once (negative U), and there the charge −1 lies 0.70 eV higher. No positive state was found to be stable in the gap.", "Counting from the valence-band top, the study from r²SCAN's energies, in the same gap, has (0/−2) at 1.91 eV.", "At a charge of 0, it has 1 P at 1.50 Å and 1 Ag at 2.36 Å, where S had 1 P at 2.05 Å and 3 Ag at 2.55 to 2.62 Å, and lies 0.5 Å off the site. At a charge of −2, it has 1 P at 1.50 Å and 1 Ag at 2.30 Å, where S had 1 P at 2.05 Å and 3 Ag at 2.55 to 2.62 Å, and lies 0.7 Å off the site, and one S atom has moved 1.4 Å towards the defect's site.", "That near the conduction-band bottom, and at so high a charge, (0/−2) may not lie in the gap at all, given the error of the correction for the cell's size."]}, "run_times": {"this_property": ["Our DFT code, r²SCAN single point (16 atoms, 36 k-points): 15 s on 4 vCPUs (AMD EPYC).", "Our DFT code, HSE06 single point (16 atoms, 36 k-points): 75 s on 16 vCPUs (AMD EPYC).", "Our DFT code, r²SCAN single point with band energies (16 atoms, 54 k-points, bands at 4 k-points): 18 s on 4 vCPUs (AMD EPYC).", "Our DFT code, r²SCAN DFPT Γ-point phonons, permittivity and Born charges with their ground state (16 atoms, 48 k-points, further k-points of its own for the field's response): 1.9 min on 16 vCPUs (AMD EPYC).", "pydefect, finite-size charge corrections, 19 runs: 2 to 3 s each on 4 vCPUs, summing to 41 s.", "Its runs, timed or not, include those on the perfect crystal, and the semilocal search for the defect's structures."]}}